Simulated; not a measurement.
{"formula": "Sc6Mg5In", "space_group": "Cmmm", "property": "orbital make-up of the electronic states", "method": {"name": "r²SCAN, with Löwdin's projections of the states", "program": "our DFT code", "known_error": "In our tests on 61 crystals, our DFT code and VASP agreed within 0.05 eV on a centre and 1 point on a share nine times in ten, but another choice of orbitals often changes a share by 10 to 60% of itself, and typically moves a centre by 0.1 eV, or by 0.3 for an early metal's d and 0.7 for a metal's p."}, "notes": ["Our DFT code projects the states on free atoms' orbitals, made orthogonal by Löwdin's method, and our own script averages over energy, so counts and shares are approximate.", "A shell's centre is the mean energy of the middle 80% of its filled states, over all its element's atoms, and its marks are the means around their 10% and 90% points. Its count includes its share of the bonds, so a formally empty shell has one too.", "Energies are from the Fermi level, and states are counted down to −17 eV. A shell may have gaps between its marks, so its centre is a mean and needn't be a level. Weight in a distant band can pull a mark far out, and the centre too.", "Densities of states are of both spins, and are converged to about 5%, except beside narrow peaks and in dips. Those at the Fermi level are averaged over about 0.1 eV, so beside a steep edge they take in its tail.", "The rest of the states lies in shells that aren't named, such as most elements' outer s, or in no orbital, as between the atoms. Most metals' empty p shells aren't projected on, so their neighbours' counts and shares take in part of that weight.", "The d shell of Sc is wide enough to take in part of the neighbours' states, so its weight in the filled states and at the Fermi level can be too high.", "These states are calculated without spin–orbit coupling, which would split In 5p."], "caution": "The crystal's structure or ground state is in some doubt; see the notes after the results.", "structure": {"cell": {"a": 5.082, "b": 15.257, "c": 7.111}, "sites": [["Sc", "4k", 0, 0, 0.2497], ["Sc", "8n", 0, 0.3337, 0.2498], ["Mg", "2b", 0.5, 0, 0], ["Mg", "4i", 0, 0.1665, 0], ["Mg", "4j", 0, 0.1698, 0.5], ["In", "2c", 0.5, 0, 0.5]], "relaxed_in": "r²SCAN", "starting_structure": "a calculated one from the Alexandria database"}, "values": {"filled_shells": {"Sc 3d": {"electrons_per_atom": 2.0, "centre_eV": -0.99, "lower_mark_eV": -2.8, "upper_mark_eV": -0.1}, "In 5s": {"electrons_per_atom": 1.4, "centre_eV": -5.81, "lower_mark_eV": -6.8, "upper_mark_eV": -3.2}, "In 5p": {"electrons_per_atom": 3.2, "centre_eV": -2.05, "lower_mark_eV": -4.1, "upper_mark_eV": -0.6}}, "states_at_the_fermi_level_per_eV_per_atom": 0.9, "mean_states_per_eV_per_atom_in_ranges_from_the_fermi_level": {"−1.5 to 0 eV": 0.81, "−0.3 to 0 eV": 0.99, "0 to 0.3 eV": 0.79, "0 to 1.5 eV": 0.93}, "shares_at_the_fermi_level_percent": {"Sc 3d": 79, "In 5p": 2, "the rest": 19}, "states_at_the_fermi_level_per_eV_per_atom_of_its_element": {"Sc 3d": 1.41, "In 5s": 0.011, "In 5p": 0.24}}, "ground_state": {"method": "r²SCAN", "program": "our DFT code", "energy_above_hull_meV_per_atom": 3, "magnetic_order": "antiferromagnetic", "kind_of_order_is_decided_in_this_method": false}, "notes_on_the_results": {"notes": ["Within 1.5 eV of the Fermi level the density of states, per eV and atom and averaged over about 0.1 eV, is highest (1.77) at the upper end of that range. Within 1.5 eV of the Fermi level it is lowest (0.48) at +0.50 eV.", "The remaining notes are on the crystal's structure and ground state.", "The magnetic order is undecided, since the lowest states are too close to rank with confidence. DFT often gives a metal weak moments that the real one lacks, so this one's may not be real.", "In its magnetic order, a distortion strains the crystal by up to 1.0% and shifts atoms by up to 0.01 Å, which is averaged out in the structure that is given."]}, "run_times": {"this_property": ["Our DFT code, r²SCAN single point with density of states (24 atoms, 100 k-points, 630-point k-mesh for the density of states, spin-polarised): 16 min on 16 vCPUs (AMD EPYC).", "Our DFT code, r²SCAN single point with density of states (24 atoms, 336 k-points, 630-point k-mesh for the density of states, spin-polarised): 33 min on 32 vCPUs (Intel Xeon).", "Together these used 22 vCPU-hours."]}}